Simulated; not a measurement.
{"formula": "Mn2Nb3VO12", "space_group": "Pc", "property": "magnetic ground state among collinear orders", "method": {"name": "r²SCAN+U (U = 1.7 eV on Mn and 1 eV on V)", "program": "dft", "known_error": "On oxides and halides with a U in our tests, it told rightly whether a magnet has a net moment or is an antiferromagnet in 158 of 184, missed measured ordered moments by 0.3 μB on average, and gave an order to 10 of 11 that really have none. Its competing phases and elements may have used any of our builds. Put on one zero, their energies agreed within 0.13 meV per atom in nine of ten, but about one magnetic run in fifty ended in another state."}, "notes": ["The moments are spins alone, and a site's is that within a sphere whose radius is about 0.4 of its atom's shortest bond.", "A label such as Mn1 counts that element's sites, in the structure's order.", "In our tests on oxides of divalent Mn or Ni, the gap in r²SCAN with a U was mostly too narrow, by up to 1.8 eV."], "caution": "Some of these results are doubtful; see the notes after them.", "values": {"magnetic_order": "ferromagnetic", "kind_of_order_is_decided_in_this_method": false, "net_moment_μB_per_formula_unit": 10.0, "magnetisation_T": 0.57, "site_moments_μB": {"Mn1": 4.15, "Mn2": 4.16, "Nb1": 0.04, "Nb2": 0.04, "Nb3": 0.04, "V": 0.19, "O5": -0.04}, "list_of_orders": [{"order": "parallel spins", "energy_meV_per_magnetic_atom": 0}, {"order": "spins opposed in none of the Mn1–Mn2 pairs at 3.25 Å, none at 4.43 Å and all at 7.59 Å", "energy_meV_per_magnetic_atom": 0.2}, {"order": "spins opposed in all of the Mn1–Mn2 pairs at 3.25 Å, half at 4.43 Å and none at 7.59 Å", "energy_meV_per_magnetic_atom": 1.2}, {"order": "spins opposed in all of the Mn1–Mn2 pairs at 3.25 Å, half at 4.43 Å and half at 7.59 Å", "energy_meV_per_magnetic_atom": 1.4}]}, "structure": {"cell": {"a": 5.746, "b": 5.011, "c": 15.339, "beta": 111.32}, "sites": [["Mn", "2a", 0, 0.0055, 0], ["Mn", "2a", 0.3647, 0.4969, 0.5016], ["Nb", "2a", 0.0193, 0.4957, 0.1628], ["Nb", "2a", 0.3366, 0.012, 0.8359], ["Nb", "2a", 0.7088, 0.486, 0.3356], ["V", "2a", 0.6589, 0.0053, 0.659], ["O", "2a", 0.055, 0.1654, 0.2447], ["O", "2a", 0.1388, 0.3534, 0.0789], ["O", "2a", 0.2193, 0.1593, 0.9194], ["O", "2a", 0.3113, 0.3419, 0.7543], ["O", "2a", 0.3962, 0.1439, 0.5878], ["O", "2a", 0.4898, 0.3068, 0.4009], ["O", "2a", 0.5726, 0.1511, 0.2509], ["O", "2a", 0.6737, 0.2954, 0.0995], ["O", "2a", 0.685, 0.1953, 0.9006], ["O", "2a", 0.7942, 0.3298, 0.7408], ["O", "2a", 0.8696, 0.1827, 0.5978], ["O", "2a", 0.9917, 0.339, 0.418]], "relaxed_in": "r²SCAN+U (U = 1.7 eV on Mn and 1 eV on V)", "starting_structure": "a calculated one from the Open Quantum Materials Database"}, "ground_state": {"method": "r²SCAN+U", "program": "dft", "energy_above_hull_meV_per_atom": 10}, "notes_on_the_results": {"notes": ["By their coarse meshes of k-points, the list's energies can be several meV off.", "The magnetic order is undecided, since the lowest states are too close to rank with confidence. One of them has opposed spins and no net moment, and the values are for another.", "This is the lowest state found from 19 collinear starts. The list's distances and energies, per Mn, are from rougher runs with fewer k-points, on the structure relaxed from parallel spins. With the full k-points, and relaxed only where that promised a gain, the best other state lies 0.2 meV per Mn higher. The gap depends on the order: in r²SCAN+U and on the same k-points, another state, with opposed spins and no net moment, has a gap that is 0.07 eV wider. In the rougher runs, an opposed order at +2.0 meV per Mn has a gap in r²SCAN+U that is 0.21 eV wider than parallel spins'. The list leaves out further states, from +1.5 up."]}}